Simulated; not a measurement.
{"material": "amorphous Si₄₄Al₂₅B₂₃Zn₈ oxide", "family": "silicate glasses and oxynitrides", "design": {"base": "Si", "second": "Al", "second_percent": 25, "third": "B", "third_percent": 23, "fourth": "Zn", "fourth_percent": 8, "nitrogen": 0}, "nominal_atomic_percent": {"Al": 9.33, "B": 8.58, "O": 62.69, "Si": 16.42, "Zn": 2.99}, "method": "One cell of this glass, which learned potentials quenched from the melt and DFT then relaxed. One cell's values scatter about the glass's. Springs kept the hot anions from pairing. So fast a quench leaves more disorder than a real glass has, and the composition may really crystallise or unmix. VASP then calculated the cells in r²SCAN+rVV10 at one k-point, without spin. A cell counts as relaxed if no force is over 0.15 eV/Å. A learned potential proposes how the ions follow a strain or a field, and directions in which it slides are pinned. That can leave one cell's modulus a fifth too high. The moduli are Voigt's averages, an upper bound. Neighbours are counted within 1.32 times the cation's usual distance to its three nearest anions, and their means are over the cations. The mean bond length averages each kind of bond's median. The formation energy is from the elements' crystals and molecules, whose runs had their own cutoff and k-meshes, with no correction. The electrons' responses are plain r²SCAN's. The spectrum is of independent electrons on a finer mesh, with the empty bands raised by HSE06's shift. Tauc's line is fitted where α is 30,000 to 200,000 per cm, and no gap is given where it ends well below the cells' lowest transitions. The index is at 633 nm, from ε∞ in a finite field, with that spectrum's dispersion.", "check_against_measurements": {"summary": "Against measurements on dense films and bulk glasses of oxides and oxynitrides, this method's mean error, and its root-mean-square error in a change, were: density 1% low and 5% (45 cases); Young's modulus 18% low and 21% (29 cases); index 1% high and 3% (34 cases); dielectric constant κ 3% low and 37% (76 cases); Tauc gap 13% low and 23% (31 cases, and 1 with no value). Over amorphous materials of all sorts, they were 1% high and 2% for 50 bond lengths, and 1% high and 13% for 53 coordination numbers. No formation energy or thermal conductivity was compared.", "properties": {"density": {"bar": "met", "least_change_taken_as_resolved": "12%"}, "Young's modulus": {"bar": "missed, with an error in a change of 21% (23% among films), against a bar of 11% and 64% for predicting no change", "least_change_taken_as_resolved": "26%"}, "refractive index": {"bar": "missed, with an error in a change of 4.1% among films, against a bar of 3.5% and 19% for predicting no change", "least_change_taken_as_resolved": "7%"}, "dielectric constant κ": {"bar": "missed, with an error in a change of 37% (45% among films), against a bar of 15% and 90% for predicting no change", "least_change_taken_as_resolved": "57%"}, "Tauc gap": {"bar": "missed, with an error in a change of 23%, against a bar of 9% and 39% for predicting no change", "least_change_taken_as_resolved": "26%"}, "mean bond length": {"bar": "missed, with an error in a change of 2.7% among films, against a bar of 2% and 22% for predicting no change", "least_change_taken_as_resolved": "4%"}, "mean coordination number": {"bar": "missed, with an error in a change of 13% (15% among films), against a bar of 10% and 69% for predicting no change", "least_change_taken_as_resolved": "17%"}}}, "atoms_in_the_cell": {"Al": 9, "B": 9, "O": 64, "Si": 17, "Zn": 3}, "density_g_per_cm3": 2.322, "youngs_modulus_gpa": 56.501, "mean_coordination": 3.816, "mean_bond_length_angstrom": 1.65, "formation_energy_ev_per_atom": -2.802, "static_dielectric_constant": 4.716, "refractive_index": 1.493, "tauc_gap_ev": 6.419, "bulk_modulus_gpa": 41.702, "shear_modulus_gpa": 22.171, "electronic_dielectric_constant": 2.203, "hse06_gap_between_levels_at_gamma_ev": 5.598, "failures": [], "structure_from_the_learned_potential": {"cubic_cell_side_angstrom": 11.337, "positions_angstrom": {"Al": [[2.244, 6.371, 0.396], [4.33, 3.228, 4.984], [1.65, 9.158, 6.568], [1.932, 10.548, 10.273], [6.742, 7.534, 4.271], [9.431, 2.549, 5.609], [7.299, 10.428, 11.174], [6.94, 4.656, 5.814], [9.266, 7.3, 2.486]], "B": [[4.253, 9.904, 1.833], [4.837, 1.006, 6.562], [9.598, 5.16, 6.272], [4.621, 10.184, 10.631], [7.007, 0.522, 2.237], [5.364, 3.776, 8.165], [1.346, 0.331, 7.803], [0.29, 7.348, 2.01], [9.704, 0.085, 0.74]], "O": [[1.741, 0.592, 9.109], [7.664, 10.925, 3.042], [6.273, 4.283, 2.096], [4.496, 3.294, 8.932], [0.923, 10.502, 7.366], [4.109, 7.219, 6.325], [6.776, 1.76, 2.782], [1.809, 6.198, 5.446], [5.813, 0.448, 5.779], [7.102, 8.736, 10.911], [10.57, 3.561, 1.766], [9.968, 2.266, 3.989], [10.836, 6.192, 1.951], [3.847, 6.441, 1.054], [5.815, 10.648, 9.971], [4.315, 2.845, 3.288], [1.485, 3.459, 8.409], [9.439, 1.24, 1.485], [3.967, 4.715, 5.72], [0.72, 8.878, 5.138], [6.631, 0.174, 1.019], [4.624, 0.524, 7.858], [10.68, 5.396, 5.455], [6.823, 6.274, 5.378], [0.989, 4.73, 3.393], [5.241, 9.279, 7.569], [3.586, 10.184, 9.826], [1.076, 9.075, 10.105], [8.536, 6.907, 9.661], [8.003, 10.233, 5.562], [1.353, 3.644, 5.702], [1.951, 8.009, 7.798], [3.284, 9.633, 5.791], [10.586, 2.742, 6.904], [1.431, 7.561, 1.43], [3.95, 8.715, 2.528], [9.317, 5.802, 7.412], [3.698, 6.477, 3.764], [4.704, 9.752, 0.557], [8.207, 1.483, 6.124], [8.219, 5.947, 2.822], [4.107, 11.028, 2.532], [0.578, 1.403, 2.347], [10.977, 7.323, 8.748], [8.267, 8.4, 3.691], [10.077, 10.324, 3.976], [5.663, 8.777, 4.902], [7.084, 6.162, 0.366], [10.828, 10.694, 1.093], [1.963, 11.223, 0.541], [6.181, 3.501, 4.695], [1.364, 4.839, 0.701], [1.538, 1.39, 6.927], [5.937, 6.94, 2.645], [9.092, 7.805, 0.866], [1.255, 10.315, 3.024], [7.148, 11.088, 7.873], [10.36, 4.951, 9.735], [6.288, 4.198, 7.419], [8.674, 4.21, 5.789], [1.824, 6.51, 10.026], [4.057, 2.023, 6.196], [8.925, 10.996, 11.083], [10.914, 8.205, 2.872]], "Si": [[5.905, 3.054, 3.087], [1.136, 7.785, 9.162], [0.307, 4.72, 1.919], [7.367, 0.176, 6.311], [4.274, 7.127, 2.419], [0.838, 4.997, 4.986], [0.825, 2.865, 7.03], [0.099, 9.478, 3.834], [10.428, 2.091, 2.471], [0.88, 11.289, 1.693], [5.657, 10.645, 8.318], [3.429, 6.153, 5.331], [9.81, 6.215, 8.943], [6.926, 5.733, 1.896], [7.986, 7.426, 11.094], [4.658, 8.72, 6.154], [8.486, 10.022, 4.045]], "Zn": [[3.006, 2.115, 8.569], [0.852, 4.699, 9.751], [3.326, 10.324, 4.033]]}}, "structure_relaxed_by_dft": {"cubic_cell_side_angstrom": 11.337, "positions_angstrom": {"Al": [[2.258, 6.369, 0.4], [4.319, 3.228, 4.971], [1.661, 9.144, 6.571], [1.938, 10.547, 10.269], [6.749, 7.543, 4.276], [9.421, 2.56, 5.606], [7.284, 10.431, 11.162], [6.935, 4.652, 5.805], [9.275, 7.303, 2.488]], "B": [[4.265, 9.918, 1.843], [4.825, 1.002, 6.554], [9.596, 5.168, 6.266], [4.615, 10.174, 10.629], [7.006, 0.519, 2.239], [5.36, 3.764, 8.152], [1.341, 0.328, 7.798], [0.302, 7.348, 2.015], [9.698, 0.074, 0.75]], "O": [[1.75, 0.59, 9.108], [7.671, 10.924, 3.044], [6.277, 4.287, 2.096], [4.486, 3.289, 8.917], [0.94, 10.49, 7.359], [4.114, 7.222, 6.321], [6.781, 1.761, 2.78], [1.807, 6.218, 5.434], [5.807, 0.44, 5.778], [7.087, 8.736, 10.921], [10.571, 3.56, 1.768], [9.97, 2.266, 3.994], [10.839, 6.194, 1.953], [3.862, 6.439, 1.058], [5.813, 10.648, 9.972], [4.308, 2.855, 3.272], [1.478, 3.464, 8.419], [9.438, 1.23, 1.497], [3.962, 4.714, 5.711], [0.733, 8.869, 5.136], [6.624, 0.16, 1.023], [4.613, 0.521, 7.857], [10.675, 5.413, 5.446], [6.835, 6.273, 5.37], [0.989, 4.733, 3.396], [5.245, 9.279, 7.566], [3.583, 10.159, 9.813], [1.068, 9.082, 10.107], [8.54, 6.92, 9.663], [8.0, 10.226, 5.564], [1.353, 3.664, 5.717], [1.96, 7.999, 7.805], [3.284, 9.626, 5.789], [10.572, 2.779, 6.898], [1.448, 7.556, 1.44], [3.969, 8.717, 2.538], [9.323, 5.794, 7.416], [3.701, 6.478, 3.762], [4.686, 9.758, 0.56], [8.203, 1.482, 6.109], [8.243, 5.938, 2.821], [4.112, 11.036, 2.552], [0.578, 1.398, 2.35], [10.98, 7.318, 8.747], [8.268, 8.4, 3.684], [10.081, 10.325, 3.981], [5.667, 8.779, 4.897], [7.095, 6.169, 0.376], [10.833, 10.687, 1.102], [1.973, 11.216, 0.54], [6.173, 3.501, 4.688], [1.371, 4.841, 0.705], [1.506, 1.396, 6.923], [5.953, 6.942, 2.655], [9.097, 7.811, 0.867], [1.262, 10.31, 3.026], [7.139, 11.099, 7.873], [10.354, 4.957, 9.753], [6.283, 4.179, 7.399], [8.669, 4.217, 5.773], [1.823, 6.518, 10.037], [4.053, 2.026, 6.185], [8.916, 10.975, 11.094], [10.919, 8.204, 2.876]], "Si": [[5.901, 3.05, 3.079], [1.137, 7.788, 9.166], [0.308, 4.721, 1.922], [7.362, 0.176, 6.307], [4.288, 7.13, 2.425], [0.836, 5.01, 4.988], [0.814, 2.877, 7.036], [0.102, 9.475, 3.839], [10.426, 2.09, 2.475], [0.889, 11.285, 1.691], [5.65, 10.646, 8.322], [3.428, 6.156, 5.331], [9.807, 6.214, 8.942], [6.94, 5.732, 1.906], [7.989, 7.435, 11.094], [4.662, 8.724, 6.149], [8.487, 10.021, 4.047]], "Zn": [[3.002, 2.11, 8.573], [0.848, 4.708, 9.761], [3.271, 10.285, 4.015]]}}, "run_times": ["melt and quench on the learned potential PET-MAD-S 1.6 (with VASP's single points, to correct its pressure), 6 runs (99 to 102 atoms): 5,423 to 7,865 s each on 4 vCPUs (AMD EPYC).", "r²SCAN+rVV10 relaxation in VASP, 6 runs (99 to 102 atoms): 409 to 2,547 s each on 16 vCPUs (AMD EPYC, Intel Xeon).", "r²SCAN response to a field in VASP, 4 runs (99 to 102 atoms): 625 to 1,656 s each on 16 vCPUs (AMD EPYC, Intel Xeon).", "r²SCAN response to a field in VASP (again, by damped steps, as the Born charges had missed their sum rule), 2 runs (99 to 102 atoms): 1,829 to 2,831 s each on 16 vCPUs (AMD EPYC).", "r²SCAN+rVV10 force constants in VASP, 4 runs (99 to 102 atoms): 774 to 1,216 s each on 16 vCPUs (AMD EPYC, Intel Xeon).", "r²SCAN+rVV10 elastic constants in VASP, 6 runs (99 to 102 atoms): 857 to 2,034 s each on 16 vCPUs (AMD EPYC, Intel Xeon).", "HSE06 levels in VASP, 4 runs (99 to 102 atoms): 92 to 166 s each on 16 vCPUs (AMD EPYC, Intel Xeon).", "r²SCAN optical spectrum in VASP, 4 runs (99 to 102 atoms): 375 to 897 s each on 16 vCPUs (AMD EPYC)."]}